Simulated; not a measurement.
{"material": "amorphous Si₀.₇Al₀.₃O₁.₅₉N₀.₁₈ on monolayer MoS₂", "family": "amorphous insulators on monolayer channels", "design": {"channel": "MoS2", "host": "Si", "guest": "Al", "share": 0.3, "nitrogen": 0.1}, "what": "one periodic stack of amorphous Si₀.₇Al₀.₃O₁.₅₉N₀.₁₈ and monolayer MoS₂, with two interfaces", "formula": "Al14Mo12H8N8O79S24Si33", "method": "A stack is periodic, with one perfect trigonal prismatic sheet of 12 formula units between the two faces of a film of the insulator. The film was melted and quenched alone by the learned potential PET-MAD, with every mass set to 25 u, and four hydrogens on each face, which extra anions balance (two H₂O in an oxide). Restraints kept it within 21 Å, the anions apart, and each hydrogen on an anion near its face. That potential, with D3's dispersion, laid the sheet on the film and set the stack's height. Then r²SCAN+rVV10 relaxed its atoms for up to about eight steps at Γ, and r²SCAN at one other k-point lined up the sheet and the film's middle by the potentials at their atoms. The insulator's edges are medians over 6 cells of the glass alone, which PET-MAD quenched and r²SCAN relaxed. They are from PBE0 with 1/ε∞ of exact exchange, in one snapshot of PET-MAD's zero-point and 300 K vibrations. The sheet is cut from the 2H crystal, as r²SCAN+rVV10 relaxes that. Its edges are the free sheet's in HSE06, each moved as spin–orbit coupling moves r²SCAN's. The code is our DFT code, but for the crystal, the spin–orbit shifts and the glass's ε∞, which are VASP's.", "check_against_measurements": {"summary": "This method failed its check, against 20 barriers for holes by photoemission on MoS₂ and WS₂ of one or more layers. A change of insulator was 1.31 eV off (root mean square), where 0.5 was allowed and predicting no change gives 1.28. The values were 1.0 eV off, and the worst, one each of TiO₂ and ZnO, 2.5 eV. Three changes of channel on silica were 0.95 eV off, against 0.57. Six conduction edges by internal photoemission were from 0.4 eV too low to 1.4 eV too high. These figures are from before hydrogen was tethered to the anions in the melt. The channel's gap, which the barrier for electrons subtracts, is unchecked, as are the density, the permittivity and the bonds.", "properties": {}}, "caveats": ["The barriers rest on the dipoles of the film's faces, which the potential and the assumed amount of hydrogen set, and the standard errors leave that out. The potential feels no long-range field, and nothing keeps a film unpolarised. So a stack's barriers are for the film's middle, between faces whose own can differ by 2 eV. An insulator that is grown on a sheet may meet it quite differently, and its screening of the sheet's gap isn't included.", "A stack has a gap if r²SCAN gives it over 0.3 eV at its one k-point. The others are averaged in, and the mean is unsound if they are the majority.", "By our own rule, a cell is partly crystallised if its cations' strongest Bragg peak is over half a perfect crystal's. Glassy ones have 0.15 to 0.4 of it, and some lie between.", "The hybrid's gaps of these glasses can miss those of real films by about 2 eV either way. Silica's is 9.9 eV against a measured 8.9 (Afanas'ev and Stesmans, 2000).", "The quick quench leaves defects in some films, such as molecules of water, or silicon with under four anions."], "against_photoemission": "This very pair wasn't compared. In the check's SiO₂ on monolayer MoS₂, the insulator's conduction edge over the channel's valence edge is 1.41 eV above one group's measured value. In the check's SiO₂ on multilayer MoS₂, the insulator's conduction edge over the channel's valence edge is 0.97 eV above one group's measured value. Nitrogen moves the valence edge, and this design may miss by another amount.", "this_stack": {"electron_barrier_ev": 3.454, "hole_barrier_ev": 2.537, "r2scan_gap_at_one_k_point_ev": 2.139}, "mean_of_all_stacks": {"electron_barrier_ev": 2.873, "hole_barrier_ev": 3.122, "percent_with_a_gap": 93.75}, "partly_crystallised": false, "strongest_bragg_peak_of_the_cations": 0.338, "closest_pair_across_without_hydrogen": {"atoms": "S–O", "angstrom": 2.9}, "hydrogens_on_no_anion": 0, "oxygens_with_two_or_more_hydrogens": 1, "silicons_with_under_four_anions": 0, "quench_ps": 14.1, "structure_from_learned_potential": {"lattice_angstrom": [[11.0, 0.0, 0.0], [-5.5, 9.526, 0.0], [0.0, 0.0, 28.129]], "sites_fractional": [["Mo", 0.1742, 0.6757, 0.0567], ["S", 0.8402, 0.3408, 0.001], ["S", 0.8407, 0.3436, 0.1116], ["Mo", 0.3406, 0.0088, 0.0574], ["S", 0.0091, 0.6772, 0.0011], ["S", 0.0069, 0.6748, 0.1117], ["Mo", 0.1732, 0.1761, 0.0571], ["S", 0.8415, 0.8435, 0.0013], ["S", 0.8399, 0.842, 0.1119], ["Mo", 0.3397, 0.5087, 0.0567], ["S", 0.0069, 0.1755, 0.0017], ["S", 0.006, 0.1757, 0.1117], ["Mo", 0.5069, 0.8424, 0.0571], ["S", 0.1735, 0.509, 0.0014], ["S", 0.1734, 0.5091, 0.112], ["Mo", 0.5073, 0.3426, 0.0563], ["S", 0.1743, 0.0107, 0.0028], ["S", 0.1733, 0.0092, 0.1126], ["Mo", 0.6743, 0.6761, 0.0561], ["S", 0.3395, 0.3419, 0.0014], ["S", 0.3403, 0.3428, 0.1118], ["Mo", 0.8399, 0.0089, 0.0568], ["S", 0.5064, 0.6761, 0.0015], ["S", 0.5076, 0.6751, 0.112], ["Mo", 0.6742, 0.1759, 0.0569], ["S", 0.3408, 0.8429, 0.0019], ["S", 0.3399, 0.8416, 0.1123], ["Mo", 0.8418, 0.5088, 0.0556], ["S", 0.507, 0.1748, 0.0016], ["S", 0.5081, 0.1773, 0.1122], ["Mo", 0.0072, 0.8423, 0.0569], ["S", 0.674, 0.509, 0.0006], ["S", 0.6777, 0.5107, 0.1102], ["Mo", 0.0066, 0.3423, 0.0567], ["S", 0.6732, 0.009, 0.0018], ["S", 0.6737, 0.0094, 0.1121], ["O", 0.6856, 0.0638, 0.3494], ["O", 0.4461, 0.5526, 0.656], ["O", 0.9005, 0.5663, 0.3045], ["N", 0.4216, 0.2928, 0.6955], ["Si", 0.4171, 0.4468, 0.7051], ["O", 0.1699, 0.9925, 0.7414], ["Si", 0.3725, 0.1836, 0.8248], ["Al", 0.3326, 0.6581, 0.5326], ["O", 0.451, 0.3398, 0.526], ["N", 0.4563, 0.0279, 0.7413], ["Si", 0.063, 0.7727, 0.4235], ["O", 0.9518, 0.0569, 0.4803], ["O", 0.6902, 0.327, 0.7251], ["O", 0.8021, 0.6362, 0.6867], ["Al", 0.8648, 0.942, 0.6254], ["O", 0.3902, 0.0611, 0.5109], ["O", 0.6013, 0.0896, 0.6538], ["O", 0.9368, 0.559, 0.7406], ["O", 0.8303, 0.0675, 0.6551], ["O", 0.1584, 0.088, 0.2688], ["O", 0.5422, 0.4538, 0.1986], ["N", 0.5662, 0.5066, 0.741], ["O", 0.187, 0.9419, 0.905], ["O", 0.3137, 0.0146, 0.819], ["O", 0.1474, 0.5833, 0.307], ["Si", 0.947, 0.1426, 0.4353], ["Si", 0.8331, 0.3041, 0.547], ["O", 0.9247, 0.2328, 0.5278], ["Si", 0.5655, 0.7336, 0.6593], ["Si", 0.768, 0.7097, 0.3968], ["O", 0.8331, 0.7543, 0.872], ["O", 0.5109, 0.2671, 0.7902], ["O", 0.1818, 0.6644, 0.5316], ["O", 0.1137, 0.4851, 0.4631], ["O", 0.4211, 0.3385, 0.2796], ["O", 0.4552, 0.5862, 0.2514], ["O", 0.0789, 0.7044, 0.3744], ["Si", 0.2613, 0.5166, 0.4397], ["O", 0.6626, 0.7592, 0.7069], ["O", 0.9593, 0.5349, 0.6482], ["O", 0.0641, 0.2366, 0.2232], ["Al", 0.5352, 0.9652, 0.6981], ["Si", 0.1025, 0.0795, 0.7776], ["O", 0.8111, 0.7268, 0.7758], ["Si", 0.7372, 0.5044, 0.3215], ["O", 0.1078, 0.2318, 0.4119], ["Si", 0.2741, 0.27, 0.4187], ["O", 0.7642, 0.8118, 0.3515], ["Si", 0.732, 0.1188, 0.6227], ["O", 0.7476, 0.5679, 0.3739], ["O", 0.1, 0.9748, 0.3508], ["N", 0.9461, 0.3247, 0.7047], ["Al", 0.0778, 0.6362, 0.7863], ["O", 0.2813, 0.4388, 0.7287], ["O", 0.4475, 0.7723, 0.5729], ["O", 0.3623, 0.0957, 0.3178], ["O", 0.9217, 0.4641, 0.5287], ["O", 0.953, 0.026, 0.5743], ["N", 0.6801, 0.7985, 0.6134], ["O", 0.1754, 0.3452, 0.3037], ["Al", 0.6332, 0.8777, 0.3556], ["O", 0.244, 0.5142, 0.3818], ["Si", 0.0957, 0.1955, 0.2747], ["O", 0.6871, 0.0227, 0.5755], ["O", 0.8245, 0.1874, 0.4321], ["Si", 0.0543, 0.5676, 0.4974], ["Si", 0.3523, 0.046, 0.456], ["O", 0.9722, 0.3455, 0.3485], ["O", 0.4716, 0.7997, 0.6753], ["N", 0.8465, 0.2872, 0.6081], ["Al", 0.8681, 0.1671, 0.3475], ["O", 0.3676, 0.3031, 0.3699], ["Si", 0.1961, 0.9927, 0.3054], ["O", 0.4928, 0.0842, 0.4247], ["Si", 0.5533, 0.3438, 0.7363], ["Si", 0.998, 0.1363, 0.5322], ["Si", 0.3585, 0.2071, 0.6411], ["O", 0.0027, 0.7012, 0.8253], ["O", 0.6446, 0.6785, 0.4317], ["O", 0.5936, 0.8916, 0.4162], ["Si", 0.1144, 0.942, 0.6831], ["Si", 0.9443, 0.6306, 0.6866], ["O", 0.617, 0.3365, 0.3295], ["Si", 0.5218, 0.4866, 0.2532], ["Si", 0.8863, 0.3868, 0.7511], ["O", 0.0093, 0.9519, 0.814], ["Si", 0.7149, 0.6597, 0.7297], ["O", 0.9479, 0.0946, 0.306], ["O", 0.6444, 0.8578, 0.2359], ["O", 0.9307, 0.8048, 0.4152], ["N", 0.0265, 0.1576, 0.7497], ["O", 0.2462, 0.0405, 0.6515], ["O", 0.9719, 0.9372, 0.6704], ["Si", 0.1364, 0.4467, 0.3359], ["O", 0.6709, 0.5616, 0.2819], ["O", 0.8839, 0.041, 0.389], ["Si", 0.3018, 0.9461, 0.7665], ["O", 0.1463, 0.8277, 0.2905], ["O", 0.2884, 0.149, 0.444], ["O", 0.1343, 0.4424, 0.6306], ["Al", 0.8702, 0.1225, 0.7153], ["O", 0.4698, 0.2132, 0.6047], ["O", 0.6487, 0.83, 0.5135], ["Al", 0.636, 0.1605, 0.761], ["O", 0.0839, 0.7818, 0.685], ["Si", 0.4436, 0.2664, 0.3267], ["Al", 0.6422, 0.0758, 0.4138], ["O", 0.244, 0.2014, 0.804], ["O", 0.4144, 0.2314, 0.8789], ["O", 0.0571, 0.4622, 0.781], ["O", 0.3275, 0.4937, 0.5513], ["Si", 0.9759, 0.3957, 0.6456], ["O", 0.2285, 0.7796, 0.7675], ["O", 0.0036, 0.6526, 0.4636], ["O", 0.3743, 0.7707, 0.234], ["Al", 0.5731, 0.7673, 0.4597], ["Si", 0.4932, 0.7484, 0.2601], ["O", 0.7937, 0.2771, 0.7922], ["O", 0.2737, 0.2853, 0.6245], ["N", 0.3232, 0.4089, 0.4569], ["O", 0.6971, 0.0485, 0.7367], ["O", 0.6729, 0.247, 0.5334], ["Si", 0.6157, 0.8536, 0.5671], ["Si", 0.915, 0.7818, 0.8216], ["O", 0.3827, 0.6652, 0.4683], ["O", 0.216, 0.895, 0.4394], ["Al", 0.2847, 0.4429, 0.6136], ["Si", 0.3231, 0.3623, 0.5161], ["Al", 0.9401, 0.9613, 0.349], ["O", 0.1676, 0.2348, 0.53], ["Al", 0.1075, 0.3523, 0.7443], ["Al", 0.5005, 0.2145, 0.5438], ["O", 0.506, 0.7758, 0.3164], ["Si", 0.067, 0.6719, 0.3184], ["H", 0.6427, 0.883, 0.2033], ["H", 0.5534, 0.3741, 0.1923], ["H", 0.281, 0.7165, 0.2468], ["H", 0.0379, 0.1722, 0.1969], ["H", 0.3504, 0.1621, 0.9015], ["H", 0.7919, 0.811, 0.8795], ["H", 0.1949, 0.915, 0.873], ["H", 0.0886, 0.8881, 0.9127]]}, "structure_after_r2scan": {"lattice_angstrom": [[11.0, 0.0, 0.0], [-5.5, 9.526, 0.0], [0.0, 0.0, 28.129]], "sites_fractional": [["Mo", 0.1901, 0.7068, 0.055], ["S", 0.8561, 0.3721, 0.9992], ["S", 0.8565, 0.374, 0.1103], ["Mo", 0.3564, 0.0397, 0.0556], ["S", 0.0241, 0.7074, 0.9992], ["S", 0.0227, 0.7059, 0.1103], ["Mo", 0.1898, 0.2069, 0.0554], ["S", 0.8569, 0.8734, 0.9992], ["S", 0.8558, 0.8725, 0.1104], ["Mo", 0.3562, 0.5396, 0.0551], ["S", 0.0232, 0.2064, 0.9995], ["S", 0.0219, 0.2058, 0.1102], ["Mo", 0.5225, 0.8727, 0.0552], ["S", 0.1897, 0.5398, 0.9995], ["S", 0.1895, 0.5398, 0.1106], ["Mo", 0.5232, 0.3737, 0.0549], ["S", 0.1906, 0.0416, 0.0006], ["S", 0.1892, 0.0396, 0.1111], ["Mo", 0.6899, 0.7064, 0.0545], ["S", 0.356, 0.373, 0.9995], ["S", 0.3562, 0.3734, 0.1105], ["Mo", 0.8559, 0.0392, 0.0548], ["S", 0.5224, 0.7063, 0.9994], ["S", 0.5235, 0.7059, 0.1106], ["Mo", 0.6898, 0.2065, 0.0551], ["S", 0.3566, 0.8738, 0.9996], ["S", 0.3561, 0.8725, 0.1109], ["Mo", 0.8569, 0.5399, 0.0542], ["S", 0.5226, 0.2059, 0.9998], ["S", 0.5237, 0.2075, 0.1108], ["Mo", 0.0231, 0.8732, 0.0551], ["S", 0.6894, 0.5394, 0.9988], ["S", 0.6922, 0.5413, 0.1094], ["Mo", 0.0228, 0.3732, 0.055], ["S", 0.689, 0.0394, 0.9996], ["S", 0.6897, 0.0393, 0.1106], ["O", 0.6812, 0.0545, 0.3499], ["O", 0.4423, 0.5452, 0.6561], ["O", 0.8971, 0.559, 0.305], ["N", 0.4157, 0.2845, 0.6955], ["Si", 0.4132, 0.4391, 0.7052], ["O", 0.1657, 0.9851, 0.7417], ["Si", 0.3681, 0.176, 0.8251], ["Al", 0.3284, 0.6503, 0.5331], ["O", 0.4458, 0.3307, 0.5261], ["N", 0.4527, 0.0217, 0.7416], ["Si", 0.0591, 0.7648, 0.424], ["O", 0.9458, 0.0476, 0.4809], ["O", 0.6829, 0.3174, 0.7245], ["O", 0.7972, 0.627, 0.6869], ["Al", 0.8601, 0.9342, 0.6259], ["O", 0.3858, 0.0526, 0.5111], ["O", 0.5955, 0.0798, 0.654], ["O", 0.9337, 0.5513, 0.741], ["O", 0.826, 0.0603, 0.6553], ["O", 0.1545, 0.0809, 0.2694], ["O", 0.5441, 0.4429, 0.199], ["N", 0.562, 0.4987, 0.7411], ["O", 0.1841, 0.933, 0.9062], ["O", 0.3094, 0.007, 0.8195], ["O", 0.1439, 0.5764, 0.3073], ["Si", 0.9425, 0.1338, 0.4358], ["Si", 0.8279, 0.2958, 0.5474], ["O", 0.9198, 0.2246, 0.5281], ["Si", 0.562, 0.7264, 0.6602], ["Si", 0.7646, 0.7026, 0.3973], ["O", 0.8288, 0.747, 0.8719], ["O", 0.5065, 0.2601, 0.7907], ["O", 0.1772, 0.6556, 0.5321], ["O", 0.1083, 0.476, 0.4635], ["O", 0.4176, 0.3319, 0.2797], ["O", 0.4565, 0.5809, 0.2497], ["O", 0.0751, 0.6966, 0.3749], ["Si", 0.2563, 0.5089, 0.4401], ["O", 0.6598, 0.7526, 0.7076], ["O", 0.9556, 0.5268, 0.6488], ["O", 0.0589, 0.2288, 0.2241], ["Al", 0.5312, 0.9575, 0.6989], ["Si", 0.0986, 0.0719, 0.7779], ["O", 0.8095, 0.719, 0.7755], ["Si", 0.7338, 0.4974, 0.322], ["O", 0.1032, 0.2238, 0.4126], ["Si", 0.2698, 0.2622, 0.419], ["O", 0.7606, 0.804, 0.3518], ["Si", 0.7265, 0.1099, 0.6231], ["O", 0.7445, 0.5611, 0.3744], ["O", 0.0969, 0.9688, 0.3516], ["N", 0.9435, 0.3174, 0.7051], ["Al", 0.0748, 0.6291, 0.7869], ["O", 0.2776, 0.4318, 0.7287], ["O", 0.4419, 0.7635, 0.5739], ["O", 0.3589, 0.0891, 0.3182], ["O", 0.9168, 0.4556, 0.529], ["O", 0.9488, 0.0185, 0.5749], ["N", 0.6755, 0.791, 0.614], ["O", 0.1719, 0.3384, 0.3042], ["Al", 0.6283, 0.8685, 0.3564], ["O", 0.2394, 0.5069, 0.3822], ["Si", 0.0917, 0.1882, 0.2756], ["O", 0.6816, 0.0144, 0.5756], ["O", 0.8206, 0.1796, 0.4316], ["Si", 0.0498, 0.5592, 0.4977], ["Si", 0.3482, 0.0385, 0.4561], ["O", 0.9681, 0.3379, 0.349], ["O", 0.4673, 0.7913, 0.6765], ["N", 0.8412, 0.2789, 0.6085], ["Al", 0.8639, 0.1595, 0.3488], ["O", 0.3626, 0.2961, 0.37], ["Si", 0.1926, 0.9859, 0.3061], ["O", 0.4884, 0.0772, 0.4245], ["Si", 0.5477, 0.3351, 0.7364], ["Si", 0.9932, 0.128, 0.5326], ["Si", 0.353, 0.199, 0.6413], ["O", 0.9987, 0.6927, 0.8258], ["O", 0.6406, 0.6719, 0.432], ["O", 0.5896, 0.8842, 0.417], ["Si", 0.1092, 0.9342, 0.6837], ["Si", 0.9398, 0.6226, 0.687], ["O", 0.613, 0.3297, 0.3301], ["Si", 0.5205, 0.4789, 0.2528], ["Si", 0.8864, 0.3803, 0.7518], ["O", 0.0062, 0.9441, 0.8143], ["Si", 0.7106, 0.6514, 0.73], ["O", 0.9445, 0.0879, 0.307], ["O", 0.6447, 0.8561, 0.2398], ["O", 0.9272, 0.7975, 0.4158], ["N", 0.0225, 0.1499, 0.75], ["O", 0.24, 0.0323, 0.6516], ["O", 0.9665, 0.9298, 0.6715], ["Si", 0.1319, 0.4395, 0.3363], ["O", 0.6678, 0.5549, 0.2825], ["O", 0.88, 0.0317, 0.3897], ["Si", 0.2992, 0.9392, 0.7671], ["O", 0.1421, 0.8208, 0.2911], ["O", 0.2841, 0.1413, 0.4443], ["O", 0.13, 0.4346, 0.6302], ["Al", 0.866, 0.114, 0.7156], ["O", 0.4643, 0.2041, 0.6049], ["O", 0.642, 0.8202, 0.5142], ["Al", 0.6324, 0.1552, 0.7611], ["O", 0.079, 0.7742, 0.6857], ["Si", 0.4399, 0.26, 0.3269], ["Al", 0.6373, 0.0676, 0.4139], ["O", 0.2398, 0.1938, 0.8042], ["O", 0.4085, 0.2232, 0.8794], ["O", 0.0547, 0.455, 0.7816], ["O", 0.3231, 0.4859, 0.5514], ["Si", 0.9718, 0.3874, 0.6459], ["O", 0.2252, 0.7725, 0.7682], ["O", 0.9996, 0.6445, 0.4639], ["O", 0.374, 0.7652, 0.2354], ["Al", 0.5679, 0.7591, 0.4602], ["Si", 0.4916, 0.7406, 0.2614], ["O", 0.7902, 0.2719, 0.7924], ["O", 0.2694, 0.2785, 0.6245], ["N", 0.3194, 0.4017, 0.457], ["O", 0.6934, 0.0423, 0.737], ["O", 0.6678, 0.2386, 0.5336], ["Si", 0.6101, 0.8448, 0.5679], ["Si", 0.9116, 0.774, 0.8218], ["O", 0.3773, 0.6574, 0.4687], ["O", 0.2123, 0.8873, 0.4396], ["Al", 0.2813, 0.4362, 0.6138], ["Si", 0.3184, 0.3544, 0.5162], ["Al", 0.9364, 0.9535, 0.3493], ["O", 0.1626, 0.2269, 0.5298], ["Al", 0.1046, 0.344, 0.7447], ["Al", 0.4953, 0.2057, 0.5441], ["O", 0.5006, 0.7619, 0.318], ["Si", 0.0634, 0.6649, 0.3189], ["H", 0.6475, 0.8852, 0.2074], ["H", 0.5433, 0.3563, 0.1936], ["H", 0.2793, 0.706, 0.2463], ["H", 0.0357, 0.166, 0.1976], ["H", 0.3439, 0.1528, 0.9016], ["H", 0.7832, 0.8001, 0.8784], ["H", 0.1946, 0.9049, 0.8746], ["H", 0.0846, 0.8822, 0.9123]]}, "definitions": "The barrier for holes is the channel's valence edge less the insulator's, and that for electrons is the insulator's conduction edge less the channel's. By our own rule, the glass's valence edge passes over one filled level for every 20 anions, which in oxides usually puts it 0.2 to 0.7 eV under the highest, and with nitrogen can put it further. Its conduction edge passes over up to as many empty levels that are spread over fewer than ten atoms.", "run_times": ["r²SCAN and HSE06 on the channel in our DFT code, 2 runs (3 to 12 atoms): 8 to 30 s each on 16 vCPUs (AMD EPYC, Intel Xeon).", "melt, quench and vibrations of the glass with PET-MAD, 6 runs (119 atoms): 1,341 to 2,160 s each on 4 vCPUs (AMD EPYC, Intel Xeon).", "r²SCAN relaxation of the glass in our DFT code, 6 runs (119 atoms): 107 to 405 s each on 16 vCPUs (AMD EPYC, Intel Xeon).", "levels of the glass in our DFT code, once with HSE06 and twice with dielectric-dependent PBE0, 6 runs (119 atoms): 224 to 442 s each on 16 vCPUs (AMD EPYC, Intel Xeon).", "melt and quench of the film with PET-MAD, 16 runs (142 atoms): 2,195 to 3,516 s each on 4 vCPUs (AMD EPYC).", "relaxation of the sheet on the film with PET-MAD and D3, 16 runs (178 atoms): 545 to 875 s each on 4 vCPUs (AMD EPYC).", "r²SCAN+rVV10 relaxation of the stack in our DFT code, 16 runs (178 atoms): 58 to 179 s each on 16 vCPUs (AMD EPYC, Intel Xeon)."]}